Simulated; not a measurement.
{"material": "amorphous SiO₂/largely crystalline HfO₂ with an oxide layer of 50% Mo and 50% Tm", "family": "dipole layers between amorphous silica and largely crystalline hafnia", "design": {"dopant": "Mo", "codopant": "Tm", "share": 50}, "added_cations_1e14_per_cm2": {"Mo": 3.63, "Tm": 3.63}, "method": "Learned potentials made this structure. NEP89 quenched the two films, and PET-MAD relaxed them, and then, with every mass set to 25 u, melted the middle of the stack at 5000 K, held it at 3200 K for 4.5 ps, cooled it to 1400 K in 9 ps and then to 100 K, and relaxed it. r²SCAN in our DFT code at 500 eV (PAW, Γ point, dipole correction) then relaxed it for up to 12 steps, towards 0.12 eV/Å. Atoms tagged 0 stayed where the potentials put them, and those tagged 2 moved as one body. The undoped stacks' and crystalline oxides' values were calculated beforehand in our DFT code, with the same PAW files. A threshold shift is the vacuum step of a blank, which is the same stack with a layer of HfO₂, less this stack's. The learned potential is poor for open 4f shells, so it melted Lu in place of Tm, and only the DFT relaxation tells the two apart. There Tm is trivalent, with its 4f electrons held in the core, so their levels are left out of the gap.", "check_against_measurements": "This method missed its check: for six elements, differences between mean shifts were 0.32 V off, where 0.25 was allowed and predicting no change gives 0.44. That supports a large change's direction, and not its size. The other quantities are unchecked. No measured shift was compared for Mo. No measured shift was compared for Tm.", "limits": "There is no silicon channel, gate metal or fixed charge, and the layer was put at the interface by hand. The potentials have no explicit long-range electrostatics. PET-MAD's energies favour large dipoles more than r²SCAN's do, so it probably exaggerates differences between layers. The slab's free faces can set its gap. The melt's height is fixed by an assumed volume for each oxide, which the added thickness mostly repeats.", "note": "This is one small glass. Its step scatters from glass to glass by 0.6 to 1.2 V, depending on the layer, so only the mean of many is a prediction. A state's shares are as our DFT code divides it among the atoms, and another division would give other shares.", "caution": "Some of these results are doubtful; see the notes after them.", "zero_of_the_shifts": "The blank only adds HfO₂ to HfO₂, which should shift nothing, yet its vacuum step lies 0.26 ± 0.05 V from that of the stack with no layer, for an unknown cause. So the zero of these shifts is unsure by about that much, and those from the blank were mostly more negative than the measured ones. This layer's mean shift is negative from the blank and positive from the stack with no layer, so the calculation doesn't show which way it moves a threshold.", "threshold_shift_of_all_cells_V": {"mean": -0.023, "standard_error": 0.073, "cells": 126, "mean_from_the_stack_with_no_layer": 0.239}, "r2SCAN": {"vacuum_step_hafnia_less_silica_eV": -2.421, "slab_gap_eV": 0.867, "highest_filled_state_shares": {"Si": 0.04, "O": 0.94, "Hf": 0.01, "Tm": 0.01, "Mo": 0.0}, "lowest_empty_state_shares": {"Si": 0.0, "O": 0.4, "Hf": 0.03, "Tm": 0.0, "Mo": 0.57}, "threshold_shift_V": 1.46, "largest_force_left_eV_per_angstrom": 0.105, "dopants": {"Mo": {"effective_coordination_number": 4.2, "oxygen_bond_angstrom": 1.803, "share_of_its_oxygens_on_Si": 0.06, "share_of_its_oxygens_on_Hf": 0.61}, "Tm": {"effective_coordination_number": 5.44, "oxygen_bond_angstrom": 2.205, "share_of_its_oxygens_on_Si": 0.32, "share_of_its_oxygens_on_Hf": 0.64}}, "Si_O_Si_bridges": 42, "oxygens_on_one_Si": 12, "O_O_bonds": 0}, "structure_from_the_learned_potentials": {"cell_angstrom": [10.5, 10.5, 30.0], "elements": "Si O Si O O Si Si O Si O O O O Si O Si O O O O Si O Si O O Si Si Si O O O O Si O O Si O O O Si O O O Si O Si O O O O O O O Si Si O O O O O O O Si Si Si O Si O O Si O O Hf Hf Hf Hf Hf O O O Hf Hf O Hf Hf O O O O O O Hf O O O O O O Hf Hf O Hf O O O O O O Hf O O O Hf O Hf O Hf Hf O O O O O Hf O Hf O O O O O Hf Hf O Hf Hf O O O O O O O O O O Tm Tm O O O O O Tm O O O Mo Mo O Mo O Tm O Mo O O O O O", "tags": "11110010100100000000010111100001010100101010001010110011000111111111001122212222211122112112121211111212111212122212112122121212122112212111212211111111111111111111111111", "positions_angstrom": [[7.472, 4.928, 9.12], [3.888, 1.708, 9.744], [9.831, 3.03, 12.145], [0.309, 2.031, 12.924], [0.617, 8.298, 5.752], [5.634, 7.336, 8.432], [6.475, 5.438, 12.011], [6.863, 6.361, 8.882], [10.473, 8.593, 11.754], [8.092, 10.269, 7.828], [0.619, 5.64, 5.888], [5.132, 8.023, 9.766], [3.835, 1.949, 5.262], [0.667, 4.243, 6.718], [4.625, 6.351, 7.606], [8.202, 0.136, 6.234], [4.425, 3.103, 7.503], [7.179, 9.641, 5.422], [0.771, 4.534, 8.316], [8.822, 2.155, 8.462], [4.677, 1.736, 8.341], [6.786, 4.562, 10.615], [8.435, 2.931, 7.095], [2.173, 5.319, 12.821], [7.062, 4.665, 13.45], [3.437, 5.294, 11.781], [4.027, 2.31, 11.225], [1.352, 7.004, 6.348], [7.817, 1.752, 6.111], [5.42, 7.312, 5.26], [9.778, 3.491, 6.395], [0.24, 8.436, 10.133], [3.579, 0.453, 5.904], [5.611, 2.021, 11.69], [2.006, 3.444, 6.285], [3.709, 8.111, 10.524], [9.753, 10.49, 5.753], [1.272, 7.04, 7.981], [3.267, 6.558, 10.788], [5.799, 8.831, 5.826], [3.943, 8.981, 11.828], [2.869, 7.014, 5.799], [4.901, 5.376, 12.439], [7.788, 0.97, 8.876], [6.238, 1.427, 8.665], [0.658, 9.84, 6.25], [9.029, 5.09, 9.409], [2.009, 0.063, 5.695], [10.318, 3.135, 10.577], [0.725, 9.852, 7.858], [7.815, 0.706, 10.448], [0.235, 5.953, 19.869], [3.978, 0.544, 7.482], [3.627, 3.347, 6.107], [0.664, 5.658, 12.27], [3.168, 1.445, 12.319], [5.976, 8.555, 7.419], [4.214, 4.76, 5.508], [7.401, 4.099, 7.618], [1.019, 9.658, 12.457], [8.986, 9.024, 11.979], [2.685, 8.766, 9.429], [4.172, 2.738, 18.05], [10.491, 4.511, 9.716], [7.181, 1.387, 11.786], [3.478, 3.817, 11.092], [1.199, 8.52, 8.84], [0.25, 7.174, 12.568], [4.566, 9.791, 5.344], [4.319, 6.324, 6.004], [8.279, 2.506, 12.22], [0.785, 5.532, 10.657], [6.851, 4.396, 23.208], [9.438, 2.643, 24.307], [4.188, 9.646, 24.299], [4.166, 9.486, 16.046], [9.441, 9.643, 24.304], [8.292, 0.897, 24.732], [5.442, 6.144, 22.724], [2.72, 6.145, 22.919], [1.604, 4.396, 23.21], [1.262, 0.961, 17.477], [4.435, 9.921, 20.184], [7.878, 2.61, 20.6], [9.438, 6.142, 24.306], [5.482, 4.399, 24.683], [9.35, 1.266, 20.443], [9.522, 8.07, 20.062], [0.232, 7.898, 24.673], [5.271, 5.779, 15.504], [2.338, 0.952, 21.049], [1.605, 7.896, 23.203], [4.456, 2.293, 19.599], [8.29, 4.396, 24.734], [8.936, 2.199, 14.983], [0.231, 4.392, 24.68], [3.341, 7.797, 16.197], [2.747, 10.178, 17.696], [5.823, 8.334, 19.562], [2.16, 6.191, 20.283], [1.799, 8.001, 21.069], [6.854, 7.891, 23.204], [0.713, 0.736, 15.551], [2.718, 2.648, 22.923], [6.539, 1.176, 21.134], [2.558, 2.64, 17.796], [3.75, 7.475, 19.424], [0.193, 2.638, 22.724], [4.396, 1.186, 21.151], [7.972, 6.142, 22.913], [6.996, 7.581, 20.981], [5.439, 2.654, 22.723], [6.855, 0.896, 23.205], [2.717, 9.647, 22.911], [9.326, 10.01, 19.405], [5.481, 0.898, 24.672], [6.434, 0.696, 17.944], [2.523, 9.355, 19.669], [8.292, 7.889, 24.732], [7.028, 4.594, 20.673], [7.967, 2.648, 22.918], [3.041, 7.9, 24.73], [3.21, 0.136, 14.639], [4.188, 2.648, 24.309], [7.323, 9.885, 19.282], [1.602, 0.896, 23.205], [7.73, 6.996, 14.986], [3.041, 0.894, 24.73], [4.876, 1.644, 17.104], [0.19, 9.647, 22.719], [5.482, 7.896, 24.676], [6.821, 4.784, 18.524], [1.581, 0.67, 13.491], [3.041, 4.399, 24.74], [4.19, 6.146, 24.309], [8.831, 5.992, 20.836], [5.44, 9.642, 22.716], [5.425, 9.422, 17.705], [0.224, 2.998, 18.29], [5.986, 6.637, 18.392], [0.197, 6.141, 22.726], [0.84, 10.47, 19.269], [0.232, 0.891, 24.678], [7.964, 9.643, 22.922], [9.271, 8.511, 17.59], [8.482, 5.961, 18.845], [4.712, 10.402, 13.047], [7.506, 8.628, 13.322], [9.657, 0.596, 17.592], [2.384, 5.314, 18.29], [7.51, 4.599, 16.558], [7.392, 0.482, 16.344], [5.51, 9.196, 14.607], [4.102, 6.358, 17.393], [1.916, 4.355, 21.076], [9.023, 9.85, 14.566], [1.269, 7.848, 18.485], [6.926, 5.472, 15.088], [1.095, 4.322, 17.39], [7.002, 6.918, 12.145], [9.134, 0.675, 15.674], [4.857, 4.216, 17.92], [0.637, 2.655, 20.552], [7.206, 2.638, 18.709], [10.11, 7.2, 18.36], [1.429, 3.93, 15.795], [10.05, 4.554, 12.759], [10.477, 5.77, 17.122], [9.412, 3.997, 20.881], [6.848, 0.177, 12.796]]}, "structure_after_r2SCAN": {"cell_angstrom": [10.5, 10.5, 30.0], "elements": "Si O Si O O Si Si O Si O O O O Si O Si O O O O Si O Si O O Si Si Si O O O O Si O O Si O O O Si O O O Si O Si O O O O O O O Si Si O O O O O O O Si Si Si O Si O O Si O O Hf Hf Hf Hf Hf O O O Hf Hf O Hf Hf O O O O O O Hf O O O O O O Hf Hf O Hf O O O O O O Hf O O O Hf O Hf O Hf Hf O O O O O Hf O Hf O O O O O Hf Hf O Hf Hf O O O O O O O O O O Tm Tm O O O O O Tm O O O Mo Mo O Mo O Tm O Mo O O O O O", "tags": "11110010100100000000010111100001010100101010001010110011000111111111001122212222211122112112121211111212111212122212112122121212122112212111212211111111111111111111111111", "positions_angstrom": [[7.475, 4.921, 9.091], [3.923, 1.729, 9.764], [9.955, 2.987, 12.134], [0.444, 1.988, 12.907], [0.617, 8.298, 5.752], [5.634, 7.336, 8.432], [6.515, 5.368, 11.93], [6.863, 6.361, 8.882], [10.478, 8.549, 11.693], [8.092, 10.269, 7.828], [0.619, 5.64, 5.888], [5.149, 8.016, 9.777], [3.835, 1.949, 5.262], [0.667, 4.243, 6.718], [4.625, 6.351, 7.606], [8.202, 0.136, 6.234], [4.425, 3.103, 7.503], [7.179, 9.641, 5.422], [0.771, 4.534, 8.316], [8.822, 2.155, 8.462], [4.677, 1.736, 8.341], [6.737, 4.486, 10.542], [8.435, 2.931, 7.095], [2.223, 5.343, 12.83], [7.104, 4.484, 13.295], [3.487, 5.332, 11.791], [4.119, 2.318, 11.238], [1.352, 7.004, 6.348], [7.817, 1.752, 6.111], [5.42, 7.312, 5.26], [9.778, 3.491, 6.395], [0.273, 8.362, 10.1], [3.579, 0.453, 5.904], [5.7, 1.972, 11.712], [2.006, 3.444, 6.285], [3.712, 8.139, 10.5], [9.753, 10.49, 5.753], [1.272, 7.04, 7.981], [3.27, 6.592, 10.806], [5.799, 8.831, 5.826], [3.948, 9.047, 11.781], [2.869, 7.014, 5.799], [4.964, 5.456, 12.425], [7.788, 0.97, 8.876], [6.238, 1.427, 8.665], [0.658, 9.84, 6.25], [9.023, 5.05, 9.454], [2.009, 0.063, 5.695], [10.414, 3.114, 10.569], [0.725, 9.852, 7.858], [7.842, 0.676, 10.438], [0.365, 5.542, 19.657], [3.978, 0.544, 7.482], [3.627, 3.347, 6.107], [0.707, 5.649, 12.269], [3.28, 1.445, 12.341], [5.976, 8.555, 7.419], [4.214, 4.76, 5.508], [7.401, 4.099, 7.618], [1.043, 9.614, 12.365], [8.99, 9.003, 11.859], [2.705, 8.781, 9.392], [4.315, 2.36, 17.83], [10.508, 4.504, 9.717], [7.294, 1.352, 11.801], [3.58, 3.832, 11.148], [1.216, 8.517, 8.812], [0.235, 7.154, 12.567], [4.566, 9.791, 5.344], [4.319, 6.324, 6.004], [8.405, 2.464, 12.196], [0.808, 5.518, 10.663], [6.976, 3.993, 22.991], [9.564, 2.24, 24.09], [4.313, 9.242, 24.082], [4.248, 9.158, 15.853], [9.566, 9.24, 24.087], [8.417, 0.494, 24.515], [5.567, 5.741, 22.506], [2.846, 5.742, 22.702], [1.73, 3.993, 22.994], [1.402, 0.582, 17.32], [4.591, 9.557, 19.968], [8.011, 2.217, 20.384], [9.563, 5.739, 24.089], [5.608, 3.996, 24.466], [9.482, 0.871, 20.241], [9.653, 7.646, 19.859], [0.357, 7.495, 24.456], [5.45, 5.553, 15.361], [2.49, 0.571, 20.835], [1.73, 7.494, 22.986], [4.62, 1.928, 19.383], [8.416, 3.993, 24.518], [9.023, 1.878, 14.841], [0.356, 3.988, 24.463], [3.438, 7.455, 15.977], [2.884, 9.796, 17.542], [5.966, 7.935, 19.34], [2.284, 5.796, 20.055], [1.939, 7.589, 20.865], [6.979, 7.488, 22.987], [0.814, 0.507, 15.417], [2.843, 2.245, 22.706], [6.673, 0.781, 20.918], [2.696, 2.25, 17.638], [3.891, 7.104, 19.21], [0.318, 2.235, 22.508], [4.54, 0.816, 20.927], [8.098, 5.739, 22.696], [7.118, 7.201, 20.786], [5.564, 2.251, 22.506], [6.98, 0.493, 22.988], [2.843, 9.244, 22.694], [9.467, 9.602, 19.208], [5.606, 0.494, 24.454], [6.534, 0.298, 17.78], [2.679, 8.965, 19.477], [8.417, 7.486, 24.515], [7.172, 4.192, 20.483], [8.092, 2.245, 22.701], [3.166, 7.497, 24.513], [3.289, -0.071, 14.57], [4.314, 2.244, 24.092], [7.465, 9.48, 19.081], [1.727, 0.493, 22.988], [7.915, 6.772, 14.891], [3.166, 0.491, 24.513], [5.002, 1.244, 16.898], [0.315, 9.244, 22.502], [5.607, 7.493, 24.459], [6.963, 4.388, 18.281], [1.696, 0.577, 13.391], [3.166, 3.996, 24.523], [4.315, 5.744, 24.092], [8.967, 5.577, 20.628], [5.566, 9.239, 22.499], [5.546, 9.024, 17.495], [0.366, 2.608, 18.074], [6.125, 6.237, 18.211], [0.322, 5.738, 22.509], [0.977, 10.047, 19.104], [0.357, 0.488, 24.462], [8.089, 9.24, 22.705], [9.449, 8.139, 17.427], [8.625, 5.554, 18.638], [4.842, 10.41, 12.994], [7.598, 8.496, 13.269], [9.806, 0.226, 17.443], [2.521, 4.911, 18.071], [7.67, 4.264, 16.357], [7.537, 0.117, 16.206], [5.619, 8.994, 14.438], [4.226, 6.015, 17.167], [2.048, 3.961, 20.861], [9.227, 9.509, 14.47], [1.428, 7.383, 18.3], [7.104, 5.248, 14.94], [1.231, 3.937, 17.173], [7.174, 6.786, 12.076], [9.263, 0.364, 15.543], [4.992, 3.834, 17.674], [0.777, 2.249, 20.324], [7.334, 2.252, 18.51], [10.251, 6.783, 18.161], [1.65, 3.532, 15.603], [10.141, 4.503, 12.784], [10.598, 5.357, 16.895], [9.565, 3.59, 20.654], [6.999, 0.161, 12.841]]}, "notes_on_the_results": {"known_limit": "Where our DFT code holds a lanthanide's 4f shell in the core, it uses pslibrary's PAW files with an added f projector. That projector was set by agreement with VASP, so a repeat in VASP isn't wholly independent. "}, "run_times": ["melt and quench of 2 cells with the learned potential PET-MAD, 64 runs (170 atoms): 2,460 to 6,256 s each on 4 vCPUs (AMD EPYC, Intel Xeon).", "r²SCAN relaxation in our DFT code, 127 runs (170 atoms): 142 to 1,276 s each on 16 vCPUs (AMD EPYC, Intel Xeon).", "HSE06 single point in our DFT code, 4 runs (170 atoms): 620 to 1,234 s each on 16 vCPUs (AMD EPYC, Intel Xeon)."]}